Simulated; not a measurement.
{"formula": "C16H20CoN14", "space_group": "P-1", "property": "magnetic ground state among collinear orders", "method": {"name": "r²SCAN+rVV10", "program": "dft", "known_error": "On insulators without a U in our tests, it told rightly whether a magnet has a net moment or is an antiferromagnet in 124 of 135, missed measured ordered moments by 0.4 μB on average, and gave an order to 9 of 22 that really have none. Its competing phases and elements may have used any of our builds. Put on one zero, their energies agreed within 0.13 meV per atom in nine of ten, but about one magnetic run in fifty ended in another state."}, "notes": ["The moments are spins alone, and a site's is that within a sphere whose radius is about 0.4 of its atom's shortest bond.", "A label such as N3 counts that element's sites, in the structure's order.", "Without a U, the gap in r²SCAN+rVV10 of a compound with moments on an open d shell can be several times too narrow."], "caution": "Some of these results are doubtful; see the notes after them.", "structure": {"cell": {"a": 6.529, "b": 8.025, "c": 9.312, "alpha": 68.69, "beta": 81.21, "gamma": 83.96}, "sites": [["Co", "1a", 0, 0, 0], ["C", "2i", 0.0373, 0.1855, 0.6715], ["C", "2i", 0.1425, 0.7251, 0.8381], ["C", "2i", 0.1461, 0.9197, 0.2933], ["C", "2i", 0.2277, 0.6205, 0.0862], ["C", "2i", 0.2963, 0.3766, 0.553], ["C", "2i", 0.298, 0.2966, 0.7313], ["C", "2i", 0.3792, 0.1128, 0.1408], ["C", "2i", 0.4152, 0.0662, 0.3125], ["N", "2i", 0.1082, 0.3054, 0.5347], ["N", "2i", 0.1311, 0.7257, 0.7137], ["N", "2i", 0.1384, 0.1632, 0.7881], ["N", "2i", 0.143, 0.7434, 0.9711], ["N", "2i", 0.2064, 0.0054, 0.1471], ["N", "2i", 0.2528, 0.941, 0.3962], ["N", "2i", 0.2974, 0.5221, 0.1964], ["H", "2i", 0.0594, 0.3249, 0.431], ["H", "2i", 0.2243, 0.876, 0.5136], ["H", "2i", 0.2558, 0.3989, 0.7839], ["H", "2i", 0.2849, 0.5225, 0.5083], ["H", "2i", 0.3367, 0.2553, 0.0865], ["H", "2i", 0.3949, 0.1851, 0.3449], ["H", "2i", 0.4323, 0.333, 0.4885], ["H", "2i", 0.4492, 0.2363, 0.7647], ["H", "2i", 0.4308, 0.9973, 0.6645], ["H", "2i", 0.5168, 0.0806, 0.071]], "relaxed_in": "r²SCAN+rVV10", "starting_structure": "a measured one from the Crystallography Open Database"}, "values": {"magnetic_order": "ferromagnetic", "kind_of_order_is_decided_in_this_method": false, "net_moment_μB_per_formula_unit": 3.0, "magnetisation_T": 0.078, "site_moments_μB": {"Co": 2.52, "N3": 0.03, "N5": 0.03}, "list_of_orders": [{"order": "spins opposed in none of the Co–Co pairs at 6.53 Å, none at 8.02 Å and all at 9.31 Å", "energy_meV_per_magnetic_atom": -0.2}, {"order": "spins opposed in none of the Co–Co pairs at 6.53 Å, all at 8.02 Å and none at 9.31 Å", "energy_meV_per_magnetic_atom": -0.1}, {"order": "spins opposed in all of the Co–Co pairs at 6.53 Å, all at 8.02 Å and none at 9.31 Å", "energy_meV_per_magnetic_atom": -0.1}, {"order": "spins opposed in all of the Co–Co pairs at 6.53 Å, none at 8.02 Å and all at 9.31 Å", "energy_meV_per_magnetic_atom": -0.1}, {"order": "parallel spins", "energy_meV_per_magnetic_atom": 0}]}, "ground_state": {"method": "r²SCAN+rVV10", "program": "dft", "energy_above_hull_meV_per_atom": 207}, "notes_on_the_results": {"notes": ["By their coarse meshes of k-points, the list's energies can be several meV off.", "The lowest orders that were compared lie within 1 meV per magnetic atom of each other, so in this method the crystal would order only below about 10 K, if at all, unless other pairs of spins couple more strongly.", "Its volume ends 6% smaller than in the measured structure from which it began. The calculation leaves out thermal and zero-point expansion.", "The magnetic order is undecided, since the lowest states are too close to rank with confidence. One of them has opposed spins and no net moment, and the values are for another.", "No state is clearly lower than this one, of those found from nine collinear starts. The list's distances and energies, per Co, are from rougher runs with fewer k-points, on the structure relaxed from parallel spins. With the full k-points, and relaxed only where that promised a gain, the best other state lies 0.1 meV per Co lower. That is so slight that parallel spins are shown by convention. The list leaves out further states, from 0.0 up.", "Other spin states of Co were relaxed from the one that is given, of a net 3 μB per Co, with any net moment held. They kept its symmetry, so another distortion could lower them. The state of 1 μB lies 187 meV per Co lower. So the state of 3 μB, to which every other result here belongs, isn't the lowest."]}}